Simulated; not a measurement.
{"formula": "Al5P3S3", "space_group": "Pmm2", "property": "Raman spectrum", "method": {"name": "harmonic modes at Γ, from force constants, Born charges and Raman tensors by perturbation theory in r²SCAN, with Placzek's formula for a powder's areas at 532 nm and 300 K, off resonance", "program": "The DFT code, with our own scripts for the modes, their symmetries and their areas", "known_error": "In our tests on 40 insulators, half of 110 measured Raman lines were met within 1.4%, and nine in ten within 7%; the line of largest area was the one that is measured strongest in 8 of 10 crystals (whose spectra we took from memory), and no efficiency was set against a measured one."}, "notes": ["Strongest means of largest area. Widths aren't calculated, and a narrow line may stand taller.", "Only a few kinds of bond are examined in naming a mode's motion, so it may also stretch others.", "Stability away from Γ wasn't calculated.", "The remaining notes are on the crystal's structure and ground state.", "The gap in r²SCAN is typically 20 to 30% too narrow, by our tests."], "caution": "Some of these results are doubtful; see the notes after them.", "values": {"lines_allowed_by_symmetry": 30, "strongest_line_cm-1": 162, "strongest_line_percent_of_area": 45, "strongest_line_efficiency_1e-9_per_cm_per_sr": 460, "total_efficiency_1e-9_per_cm_per_sr": 1000, "lines": [{"frequency_cm-1": 78, "symmetry": "A2", "area_percent_of_strongest": 4, "kinetic_energy_and_motion": "Al 46%, S 34%, P 20%"}, {"frequency_cm-1": 88, "symmetry": "B1", "area_percent_of_strongest": 4, "kinetic_energy_and_motion": "S 77%"}, {"frequency_cm-1": 102, "symmetry": "B2", "area_percent_of_strongest": 18, "kinetic_energy_and_motion": "S 45%, Al 39%, P 16%"}, {"frequency_cm-1": 124, "symmetry": "B1", "area_percent_of_strongest": "<1", "kinetic_energy_and_motion": "Al 44%, S 36%, P 19%"}, {"frequency_cm-1": 146, "symmetry": "A1", "area_percent_of_strongest": 27, "kinetic_energy_and_motion": "Al 40%, S 39%, P 21%"}, {"frequency_cm-1": 151, "symmetry": "A2", "area_percent_of_strongest": 1, "kinetic_energy_and_motion": "Al 54%, P 31%, S 15%"}, {"frequency_cm-1": 155, "symmetry": "B1", "area_percent_of_strongest": "<1", "kinetic_energy_and_motion": "Al 54%, P 41%"}, {"frequency_cm-1": 156, "symmetry": "B2", "area_percent_of_strongest": 1, "kinetic_energy_and_motion": "Al 50%, S 26%, P 24%"}, {"frequency_cm-1": 162, "symmetry": "A1", "area_percent_of_strongest": 100, "kinetic_energy_and_motion": "S 66%, Al 24%"}, {"frequency_cm-1": 207, "symmetry": "B2", "area_percent_of_strongest": 4, "kinetic_energy_and_motion": "Al 47%, P 29%, S 24%"}, {"frequency_cm-1": 221, "symmetry": "A1", "area_percent_of_strongest": 2, "kinetic_energy_and_motion": "Al 49%, S 32%, P 19%"}, {"frequency_cm-1": 221, "symmetry": "B2", "area_percent_of_strongest": "<1", "kinetic_energy_and_motion": "S 42%, Al 33%, P 25%"}, {"frequency_cm-1": 273, "symmetry": "A1", "area_percent_of_strongest": 12, "kinetic_energy_and_motion": "P 40%, S 39%, Al 22%"}, {"frequency_cm-1": 342, "symmetry": "B2", "area_percent_of_strongest": "<1", "kinetic_energy_and_motion": "S 44%, P 35%, Al 21%"}, {"frequency_cm-1": 355, "symmetry": "B1", "area_percent_of_strongest": "<1", "kinetic_energy_and_motion": "S 52%, Al 47%; stretches Al–S"}, {"frequency_cm-1": 356, "symmetry": "A2", "area_percent_of_strongest": "<1", "kinetic_energy_and_motion": "S 51%, Al 48%; stretches Al–S"}, {"frequency_cm-1": 358, "symmetry": "A1", "area_percent_of_strongest": 2, "kinetic_energy_and_motion": "P 72%, S 27%"}, {"frequency_cm-1": 389, "symmetry": "B2", "area_percent_of_strongest": "<1", "kinetic_energy_and_motion": "Al 65%, P 28%"}, {"frequency_cm-1": 400, "symmetry": "A1", "area_percent_of_strongest": "<1", "kinetic_energy_and_motion": "Al 87%"}, {"frequency_cm-1": 417, "symmetry": "B2", "area_percent_of_strongest": "<1", "kinetic_energy_and_motion": "Al 46%, S 30%, P 24%; stretches Al–S"}, {"frequency_cm-1": 424, "symmetry": "B1", "area_percent_of_strongest": "<1", "kinetic_energy_and_motion": "P 51%, Al 49%"}, {"frequency_cm-1": 434, "symmetry": "B2", "area_percent_of_strongest": 2, "kinetic_energy_and_motion": "Al 53%, P 40%"}, {"frequency_cm-1": 435, "symmetry": "A1", "area_percent_of_strongest": 2, "kinetic_energy_and_motion": "Al 50%, P 36%"}, {"frequency_cm-1": 439, "symmetry": "A1", "area_percent_of_strongest": 3, "kinetic_energy_and_motion": "Al 52%, P 43%"}, {"frequency_cm-1": 439, "symmetry": "A2", "area_percent_of_strongest": "<1", "kinetic_energy_and_motion": "Al 52%, P 48%"}, {"frequency_cm-1": 448, "symmetry": "B1", "area_percent_of_strongest": 4, "kinetic_energy_and_motion": "Al 53%, P 47%"}, {"frequency_cm-1": 456, "symmetry": "A1", "area_percent_of_strongest": 4, "kinetic_energy_and_motion": "Al 62%, P 23%"}, {"frequency_cm-1": 460, "symmetry": "B2", "area_percent_of_strongest": 3, "kinetic_energy_and_motion": "Al 51%, P 46%"}, {"frequency_cm-1": 509, "symmetry": "A1", "area_percent_of_strongest": 24, "kinetic_energy_and_motion": "Al 71%, S 24%; stretches Al–S"}, {"frequency_cm-1": 526, "symmetry": "B2", "area_percent_of_strongest": 4, "kinetic_energy_and_motion": "Al 53%, S 42%; stretches Al–S"}], "optical_modes_by_where_symmetry_allows_them": {"Raman": "4A2", "Raman and infrared": "10A1 + 6B1 + 10B2"}, "mean_electronic_permittivity": 5.76}, "structure": {"cell": {"a": 3.793, "b": 11.369, "c": 5.44}, "sites": [["Al", "1a", 0, 0, 0], ["Al", "2g", 0, 0.3432, 0.0155], ["Al", "2h", 0.5, 0.171, 0.5041], ["P", "1c", 0.5, 0, 0.2571], ["P", "2g", 0, 0.1739, 0.7588], ["S", "1b", 0, 0.5, 0.7837], ["S", "2h", 0.5, 0.336, 0.2645]], "relaxed_in": "r²SCAN", "starting_structure": "a calculated one from the Alexandria database"}, "ground_state": {"method": "r²SCAN", "program": "dft", "energy_above_hull_meV_per_atom": 11, "magnetic_order": "none"}, "notes_on_the_results": {"notes": ["In the vibration at 162 cm⁻¹, with the largest move of an atom taken as 0.1 Å, the first-order changes of length include +0.01 to +0.03 Å for Al–P (2.35 to 2.38 Å long, and changing most at 2.36).", "For the three strongest lines, the sites with at least 15% of the kinetic energy are: S2 (65%) in the A1 line at 162 cm⁻¹; S1 (28%) and P1 (16%) in the A1 line at 146 cm⁻¹; Al2 (67%) and S1 (19%) in the A1 line at 509 cm⁻¹. An element's sites are numbered in the structure's order.", "With a least direct gap of only 2.01 eV in r²SCAN, the Raman strengths are rough, and in our test a gap of 1.2 eV gave ZnO the wrong strongest line. They grow fast as a gap narrows, so any error in the gap shows in them, and a laser of 2.33 eV that is near the real gap, or above it, gives other strengths, by resonance.", "Polar modes are given at their transverse frequencies, with only the Raman area that is scattered within about 15 cm⁻¹ of those. Their longitudinal and oblique waves scatter at other frequencies, up to 555 cm⁻¹, and are left out of the lines, the total and the shares."]}, "run_times": {"this_property": ["r²SCAN DFPT Γ-point phonons, permittivity and Born charges with their ground state (11 atoms, 64 k-points, further k-points of its own for the field's response): 35 s on 16 vCPUs (AMD EPYC).", "r²SCAN DFPT Raman tensors and χ⁽²⁾ with their ground state (11 atoms, 60 k-points, 280-point k-mesh for the density and further k-points of its own for the field's response): 65 s on 16 vCPUs (AMD EPYC).", "Together these used 27 vCPU-minutes."]}}